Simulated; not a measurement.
{"material": "amorphous Al₇₆Zr₁₈Si₆ oxide", "nominal_atomic_percent": {"Al": 29.01, "O": 61.83, "Si": 2.29, "Zr": 6.87}, "how_its_cells_were_made": "The learned potential PET-MAD-S 1.6 cooled 6 melts of about 99 atoms (starting temperature 2900 to 3300 K) at 65 to 73 K/ps, with its pressure corrected to DFT's, to 45% of their starting temperature, and then to 300 K in a few ps. VASP, in r²SCAN+rVV10 without spin, then relaxed each glass's atoms and volume at 0 K. Springs kept the hot anions from pairing. So fast a quench leaves more disorder than a real glass has, and the composition may really crystallise or unmix.", "cell": "Number 6 of 6. One cell's values scatter about the glass's.", "atoms_in_the_cell": {"Al": 28, "O": 60, "Si": 2, "Zr": 7}, "structure": {"method": "A learned potential's quench, last relaxed in r²SCAN+rVV10 by our DFT code.", "cubic_cell_side_angstrom": 10.465, "positions_angstrom": {"Al": [[4.02, 10.04, 5.48], [8.87, 4.89, 0.48], [7.6, 6.69, 8.84], [2.89, 8.14, 3.74], [4.2, 9.87, 8.41], [5.84, 9.11, 2.79], [4.42, 7.05, 6.29], [1.13, 3.29, 6.43], [3.32, 0.22, 0.95], [3.17, 7.74, 0.51], [6.13, 0.06, 0.34], [5.05, 5.2, 9.81], [7.9, 2.11, 9.3], [7.81, 4.08, 3.51], [7.97, 9.67, 4.92], [0.62, 9.26, 1.79], [6.57, 3.06, 1.3], [7.38, 10.04, 8.22], [2.51, 3.2, 2.34], [2.38, 7.19, 8.52], [0.98, 5.32, 0.38], [10.36, 0.2, 9.3], [10.26, 6.36, 6.84], [6.37, 4.84, 6.91], [9.26, 4.25, 8.23], [6.92, 6.54, 4.28], [3.43, 4.26, 7.49], [5.45, 1.95, 6.9]], "O": [[0.27, 10.14, 7.69], [3.54, 0.67, 9.68], [1.04, 7.45, 7.47], [9.32, 2.42, 8.12], [10.27, 4.7, 9.71], [10.06, 7.43, 5.46], [7.62, 8.07, 4.62], [1.92, 6.64, 10.17], [3.33, 8.5, 9.22], [6.71, 10.43, 3.81], [7.84, 8.39, 8.76], [6.1, 7.32, 2.76], [6.83, 1.66, 7.95], [8.09, 6.5, 0.07], [9.53, 8.22, 2.09], [8.51, 5.62, 4.05], [8.63, 2.66, 4.19], [10.44, 9.29, 10.46], [7.85, 3.95, 6.71], [3.5, 6.12, 7.55], [0.24, 0.43, 2.25], [3.85, 4.1, 9.22], [7.16, 9.45, 1.31], [9.64, 10.26, 4.77], [5.02, 3.68, 6.9], [8.53, 0.33, 9.45], [5.84, 9.95, 9.15], [4.46, 8.72, 6.78], [7.97, 3.87, 9.65], [2.58, 4.23, 5.77], [2.02, 4.01, 0.84], [8.09, 3.87, 1.76], [4.33, 1.03, 4.43], [7.8, 10.32, 6.54], [0.12, 4.63, 6.92], [10.2, 5.62, 1.6], [0.13, 2.01, 5.81], [5.52, 4.37, 0.84], [4.87, 10.07, 1.5], [6.09, 2.37, 2.82], [0.8, 1.53, 9.93], [5.96, 6.24, 5.88], [3.44, 4.5, 3.22], [2.34, 9.27, 1.16], [6.46, 1.97, 5.43], [2.18, 2.97, 7.81], [6.22, 4.93, 3.6], [2.33, 9.45, 5.28], [6.18, 5.68, 8.51], [1.37, 2.81, 3.54], [3.15, 1.86, 1.43], [8.83, 6.05, 7.83], [4.28, 0.65, 7.03], [4.63, 6.64, 0.25], [6.71, 1.72, 0.21], [1.12, 5.56, 4.03], [3.33, 7.16, 2.25], [1.18, 8.28, 3.29], [4.46, 8.95, 4.01], [3.35, 6.64, 4.85]], "Si": [[5.84, 1.38, 4.04], [2.59, 5.2, 4.46]], "Zr": [[10.11, 6.77, 3.42], [4.89, 5.81, 2.22], [8.6, 8.53, 0.35], [10.35, 1.59, 3.74], [8.48, 2.02, 6.31], [2.46, 2.48, 9.83], [0.52, 9.19, 6.04]]}}, "density": {"method": "The volume that VASP's r²SCAN+rVV10 gave after the learned potential's quench.", "known_error": "It was 4% from the measured density (root mean square) in 45 oxide glasses and dense films.", "g_per_cm3": 3.49}, "thermal_conductivity": {"method": "Calculated by the harmonic theory of Allen and Feldman, in r²SCAN+rVV10 without spin, by our plane-wave PAW DFT code. That relaxed the cell's atoms again at its volume, to 0.003 eV/Å, and found its force constants by perturbation theory, at 500 eV and Γ. They were interpolated to 4×4×4 wavevectors, with the long-ranged forces of the Born charges. A mode's diffusivity sums its couplings to the others by the heat flux, and we gave that sum's delta function a Gaussian's standard deviation of 1.5 meV, which is four spacings of the lower half of the modes. The modes have Bose–Einstein statistics, and the structure is frozen at every temperature. Anharmonicity, the long free paths of sound waves, any electrons' heat and a film's interfaces are left out.", "known_error": "It usually reads low, and it failed its check on films. For about 55 bulk oxide glasses at room temperature, it gave a median 0.8 of the measured value, and 0.65 to 1.1 for eight in ten. About a quarter of those were measured as diffusivities, which we multiplied by our own heat capacities. For 19 oxide and nitride films the median was 0.8 too, but that range was 0.5 to 1.6, and it predicted the changes between one laboratory's films no better than assuming none. In–Zn and In–Ga–Zn oxides read 0.45 to 0.75, and no oxide of Hf or Zr could be checked. Other temperatures are nearly unchecked, and the cold values can be much lower still, as Si₃N₄'s was at 100 K.", "at_300_k_w_per_m_k": 1.23, "along_x_y_and_z_at_300_k_w_per_m_k": [1.09, 1.28, 1.32], "by_temperature_w_per_m_k": {"100 K": 0.496, "150 K": 0.765, "200 K": 0.969, "250 K": 1.12, "300 K": 1.23, "400 K": 1.37, "500 K": 1.46, "600 K": 1.51}}, "dielectric_response": {"method": "Perturbation theory in r²SCAN+rVV10 by our DFT code, on a shifted 2×2×2 mesh, with the ions' part from the harmonic modes at Γ. One soft mode can dominate that part in a cell.", "known_error": "These weren't themselves checked against measurements. In 356 oxide cells both constants were a median 2% above those of a method in VASP, whose static constant erred by about 25% against measured oxides. That one was 1.6 to 1.8 times too high for five of nine films with much La or Zr, and only 0.4 to 0.6 of the four highest measured constants, those of Nb₂O₅, SrTa₂O₆, LaLuO₃ and a bismuth borate.", "electronic_dielectric_constant": 3.04, "static_dielectric_constant": 9.15, "mean_born_charges_e": {"Al": 2.82, "O": -1.95, "Si": 3.35, "Zr": 4.44}}, "run_times": ["r²SCAN+rVV10 relaxation, perturbation theory with a field and Allen–Feldman sums in our DFT code (97 atoms): 326 s on 16 vCPUs (AMD EPYC)."]}